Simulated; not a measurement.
{"formula": "RbTaO3", "space_group": "C2/m", "property": "point defect", "of": {"defect": "Ta vacancy", "site_is_one_of": [["Ta", "4h", 0, 0.1894, 0.5], ["Ta", "4i", 0.2604, 0, 0.6959]]}, "method": {"name": "r²SCAN supercell at one k-point, searched from several starting structures in PBEsol, corrected for its size, and set against HSE06's band edges", "program": "VASP 6.6.1, with our DFT code for the band edges and the permittivity, and pydefect 0.10.1 for the correction"}, "notes": ["Charges from +3 to −5 were calculated, in a supercell of 60 atoms whose images lie 9.6 Å apart. There, at one mean-value k-point, away from Γ, VASP relaxed 76 defect structures with PBEsol, and then, with r²SCAN, the best at each charge that the defect held. A relaxation stops, often at its first step in the second functional, once it is predicted to gain under 4 meV more in the first or 8 meV in the second, and that gain is counted. One that runs out of steps may have up to 50 meV left. The size correction (after Kumagai and Oba) uses a static permittivity of 8 to 22 by axis.", "The band edges are HSE06's, by our DFT code, 5.1 eV apart. Aligned by the mean electrostatic potential, HSE06's valence-band top lies 0.73 eV below r²SCAN's, and its conduction-band bottom 0.31 eV above r²SCAN's, whose gap is 4.10 eV with the supercell's settings. These values leave out spin–orbit coupling, which narrows the ground state's gap by 0.03 eV. Unless it is said below, a deep level stays put while those edges move, so its depth changes by that edge's shift.", "Only the nearest neighbours are listed, so longer bonds may be left out.", "The remaining notes are on the crystal's structure and ground state.", "In a wide-gap oxide of Ti, V, Nb, Ta, Mo or W, the gap in r²SCAN is typically 0 to 15% below the measured edge of absorption, by our tests."], "caution": "Some of these results are doubtful; see the notes after them.", "values": {"stable_charges": null, "transition_levels": null, "formation_energy_with_fermi_level_at_valence_band_top_eV": null, "formation_energy_with_fermi_level_in_mid_gap_eV": null}, "structure": {"cell": {"a": 9.614, "b": 8.52, "c": 8.169, "beta": 95.06}, "sites": [["Rb", "4g", 0, 0.234, 0], ["Rb", "4i", 0.3382, 0, 0.2608], ["Ta", "4h", 0, 0.1894, 0.5], ["Ta", "4i", 0.2604, 0, 0.6959], ["O", "4i", 0.1227, 0, 0.448], ["O", "4i", 0.3315, 0, 0.909], ["O", "8j", 0.1135, 0.34, 0.3977], ["O", "8j", 0.1197, 0.1672, 0.7111]], "relaxed_in": "r²SCAN", "starting_structure": "a measured one from the Crystallography Open Database"}, "ground_state": {"method": "r²SCAN", "program": "our DFT code", "energy_above_hull_meV_per_atom": 0, "magnetic_order": "none"}, "notes_on_the_results": {"notes": ["The defect's levels aren't settled, since at a charge of +1 a run didn't finish or didn't settle.", "The study goes on without counting those runs of the defect, so none of the numbers below is settled. As the Fermi level rises through the gap, the defect's charge goes from +3 to 0, then −1, then −2, then −3, then −4, then −5. (+3/0) lies 1.48 eV above the valence-band top and 3.65 eV below the conduction-band bottom. It takes more than one electron at once (negative U), and there the charge +2 lies 0.31 eV higher and +1 lies 0.62 eV higher. (0/−1) lies 2.08 eV above the valence-band top and 3.05 eV below the conduction-band bottom. (−1/−2) lies 2.38 eV above the valence-band top and 2.75 eV below the conduction-band bottom. (−2/−3) lies 2.70 eV above the valence-band top and 2.44 eV below the conduction-band bottom. (−3/−4) lies 2.77 eV above the valence-band top and 2.36 eV below the conduction-band bottom. (−4/−5) lies 4.66 eV above the valence-band top and 0.47 eV below the conduction-band bottom.", "At a charge of −5, one O atom nearby moves 1.6 Å, and then has 5 Rb at 2.53 to 2.65 Å. At a charge of −4, with one unpaired electron and 87% of the atoms' spin on one O, one O atom nearby moves 1.5 Å, and then has 5 Rb at 2.54 to 2.86 Å and 2 O at 2.93 to 3.06 Å. At a charge of −3, one Rb atom nearby moves 2.1 Å towards the site, and then has 3 O at 2.57 to 2.69 Å, and two O have formed a bond of 1.45 Å. At a charge of −2, with one unpaired electron and 92% of the atoms' spin on two O, one O atom nearby moves 1.8 Å, and then has 1 O at 1.35 Å. At a charge of −1, one O atom nearby moves 1.9 Å, into the empty site, and then has 2 O at 1.46 Å.", "Formation energy, not settled: 5.20 eV with the Fermi level in mid-gap (1.43 eV at the valence-band top and −5.19 eV at the conduction-band bottom), under the conditions of growth that favour the defect most, with a chemical potential, counted from the element at 0 K, of −8.81 eV for Ta, in equilibrium with O₂ gas at 1000 K and 1 bar and solid Rb₈Ta₆O₁₉ from the Materials Project. Under the conditions that favour it least, it costs 8.81 eV more. Where the energy is below zero, the defect would form until it had moved the Fermi level.", "At a charge of −3 the defect can capture a hole from the valence-band top, which frees 2.70 eV. Its luminescence isn't settled, since its levels aren't, so these numbers are only for information. The atoms then move, by 12.4 amu^½ Å in mass-weighted distance, and give 1.31 eV to phonons, so the emission peaks at 1.38 eV. Of that relaxation, 0.27 eV is the correction for the cell's size, mostly for the ions' polarisation beyond it. The motion and its forces are only those within the cell. By the forces that set off that motion, the phonons' mean energy is 54 meV, and so the Huang–Rhys factor is 25. That makes the band 0.63 eV wide at half its height in the cold, and 0.71 eV at 300 K. The two states' parabolas cross 0.36 eV up, which is the classical barrier to capture without light. Any error in HSE06's gap passes into these energies.", "At a charge of +3, +2, +1, −1 and −3 at least one starting structure didn't settle, or rearranged the whole cell, and is left out. It didn't settle on every site, so a lower one may have been missed. At a charge of −3 or above, the vacancy's holes can bond the anions around it in many ways. So further starting structures brought those anions together, or moved one towards the empty site. The most promising new structures, if any, were also relaxed in r²SCAN, and count where it finds them clearly lower. A still lower one isn't ruled out. At a charge of −5 the correction for the cell's size is 3.5 eV. It takes the charge as a point, and hasn't been tested here at so high a charge, so what rests on that state is less sure than usual."], "on_the_method": {"known_error": "This sort of defect wasn't checked systematically, but donors' levels deeper than 0.1 eV were 0.4 eV from measured ones on average, and anion vacancies' 0.6 eV; formation energies were 0.5 eV off for Schottky and Frenkel pairs, nearly all in halides, and a like calculation of neutral oxygen vacancies was 0.8 eV off."}}, "run_times": {"this_property": ["Our DFT code, r²SCAN single point (20 atoms, 32 k-points): 14 s on 4 vCPUs (Intel Xeon 6975P-C).", "Our DFT code, HSE06 single point with band energies (20 atoms, 18 k-points, bands at 4 k-points): 80 s on 16 vCPUs (AMD EPYC).", "Our DFT code, r²SCAN single point with band energies (20 atoms, 75 k-points, bands at 4 k-points): 17 s on 4 vCPUs (Intel Xeon Platinum 8488C).", "Our DFT code, r²SCAN DFPT Γ-point phonons, permittivity and Born charges with their ground state (20 atoms, 32 k-points, further k-points of its own for the field's response): 31 s on 16 vCPUs (AMD EPYC).", "pydefect, finite-size charge corrections, 87 runs: 2 to 5 s each on 4 vCPUs, summing to 3.6 min.", "Its runs, timed or not, include those on the perfect crystal, and any on an element, but not those behind its hull of competing phases."]}}